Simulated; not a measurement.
{"material": "amorphous SiO₂/largely crystalline HfO₂ with an oxide layer of Nd, at 3.6×10¹⁴ cations/cm²", "family": "thinner and thicker dipole layers between amorphous silica and largely crystalline hafnia", "design": {"dopant": "Nd", "codopant": null, "share": 50, "cations": 4}, "added_cations_1e14_per_cm2": {"Nd": 3.63}, "method": "Learned potentials made this structure. NEP89 quenched the two films, and PET-MAD relaxed them, and then, with every mass set to 25 u, melted the middle of the stack at 5000 K, held it at 3200 K for 4.5 ps, cooled it to 1400 K in 9 ps and then to 100 K, and relaxed it. r²SCAN in our DFT code at 500 eV (PAW, Γ point, dipole correction) then relaxed it for up to 12 steps, towards 0.12 eV/Å. Atoms tagged 0 stayed where the potentials put them, and those tagged 2 moved as one body. The undoped stacks' and crystalline oxides' values were calculated beforehand in our DFT code, with the same PAW files. A threshold shift is the vacuum step of a blank, which is the same stack with a layer of HfO₂, less this stack's. The learned potential is poor for open 4f shells, so it melted La in place of Nd, and only the DFT relaxation tells the two apart. There Nd is trivalent, with its 4f electrons held in the core, so their levels are left out of the gap. The blank's layer has as many cations as this one. What HSE06 adds to the blank is taken from a blank with eight. No cell was tested for whether bonds still join the silica to the hafnia.", "check_against_measurements": "At this dose the method failed its check. With La, Al and Y, mean shifts from the blank were 0.165 V off, where predicting no shift gives 0.166, though the three came out in the measured order. From the stack with no layer, which wasn't the check's zero, they were 0.05 V off. The measured values were interpolated or scaled from other doses, and the other elements and quantities are unchecked at this one. No measured shift was compared for Nd.", "limits": "There is no silicon channel, gate metal or fixed charge, and the layer was put at the interface by hand. The potentials have no explicit long-range electrostatics. PET-MAD's energies favour large dipoles more than r²SCAN's do, so it probably exaggerates differences between layers. The slab's free faces can set its gap. The melt's height is fixed by an assumed volume for each oxide, which the added thickness mostly repeats.", "note": "This is one small glass. Its step scatters from glass to glass by 0.6 to 1.2 V, depending on the layer, so only the mean of many is a prediction. A state's shares are as our DFT code divides it among the atoms, and another division would give other shares.", "caution": "Some of these results are doubtful; see the notes after them.", "zero_of_the_shifts": "The blank only adds HfO₂ to HfO₂, which should shift nothing, yet its vacuum step lies 0.21 ± 0.05 V from that of the stack with no layer, for an unknown cause. So the zero of these shifts is unsure by about that much, and those from the blank were mostly more negative than the measured ones.", "threshold_shift_of_all_cells_V": {"mean": -0.3, "standard_error": 0.073, "cells": 127, "mean_from_the_stack_with_no_layer": -0.086}, "r2SCAN": {"vacuum_step_hafnia_less_silica_eV": -0.617, "slab_gap_eV": 4.408, "highest_filled_state_shares": {"O": 0.95, "Si": 0.0, "Hf": 0.04, "Nd": 0.01}, "lowest_empty_state_shares": {"O": 0.39, "Si": 0.0, "Hf": 0.59, "Nd": 0.01}, "threshold_shift_V": -0.785, "largest_force_left_eV_per_angstrom": 0.317, "dopants": {"Nd": {"effective_coordination_number": 5.16, "oxygen_bond_angstrom": 2.391, "share_of_its_oxygens_on_Si": 0.06, "share_of_its_oxygens_on_Hf": 0.88}}, "Si_O_Si_bridges": 46, "oxygens_on_one_Si": 4, "O_O_bonds": 0}, "structure_from_the_learned_potentials": {"cell_angstrom": [10.5, 10.5, 28.0], "elements": "O O O Si O Si Si Si Si O O O Si O O Si O O Si O Si O O Si O Si O Si O Si O O O O O Si O O Si O Si O O O O O O Si O O O O O O O Si O Si Si Si Si O Si O O O O O Si O O O O Hf O Hf Hf O O O O O O O O O Hf Hf O O O Hf O Hf O O O O Hf O Hf O O O Hf O Hf Hf O O O O Hf Hf Hf O Hf Hf O Hf O O O Hf Hf Hf O O O Hf O Hf O O O O O O O O Hf O O O O O O Nd Nd Nd O Nd O O", "tags": "1010011110010111110000110000100011111101010100100001000111101011010101002212212212222111212111222221221121112122122111121111221212211121211112221111111111", "positions_angstrom": [[3.058, 5.313, 9.884], [8.64, 5.703, 7.544], [2.213, 9.801, 9.165], [5.654, 4.928, 6.734], [6.681, 10.021, 8.843], [6.019, 0.98, 9.136], [0.838, 4.525, 12.822], [2.897, 6.229, 11.19], [1.685, 4.854, 9.181], [6.353, 4.644, 8.18], [8.553, 8.902, 7.426], [0.922, 2.873, 12.414], [1.719, 0.686, 8.525], [7.873, 0.789, 12.044], [7.721, 6.196, 11.846], [9.081, 10.26, 11.576], [4.732, 0.802, 10.147], [10.367, 0.376, 12.305], [2.967, 1.622, 5.956], [2.766, 3.223, 5.645], [8.082, 9.222, 8.923], [2.188, 3.916, 8.014], [7.861, 7.831, 9.76], [1.551, 2.633, 10.885], [8.873, 7.211, 5.397], [7.969, 4.474, 8.391], [9.904, 9.843, 5.385], [2.728, 4.519, 6.598], [9.921, 5.037, 12.254], [0.227, 0.651, 5.926], [0.451, 7.987, 6.766], [4.494, 1.259, 5.462], [7.838, 3.487, 12.124], [9.071, 10.104, 9.927], [8.51, 4.589, 9.896], [2.873, 8.363, 9.366], [1.194, 1.476, 9.842], [6.264, 8.38, 11.807], [8.563, 2.838, 6.003], [3.153, 2.685, 11.04], [8.208, 5.837, 5.973], [7.007, 2.015, 9.948], [2.876, 1.287, 7.55], [5.588, 2.254, 12.134], [8.455, 3.114, 7.617], [5.592, 3.574, 5.869], [2.035, 5.47, 12.297], [9.53, 8.482, 6.212], [0.432, 0.506, 7.541], [6.58, 5.996, 5.926], [1.726, 0.815, 5.264], [2.129, 7.558, 10.602], [4.114, 5.325, 6.86], [0.811, 6.047, 8.552], [7.326, 1.817, 5.588], [7.678, 7.748, 11.377], [3.589, 0.857, 12.818], [4.235, 1.553, 11.535], [4.716, 8.122, 11.507], [1.43, 6.865, 7.3], [7.1, 2.13, 11.577], [1.761, 5.754, 6.149], [8.52, 4.829, 11.486], [0.868, 3.963, 10.229], [8.563, 4.352, 5.317], [4.38, 6.527, 11.745], [5.712, 1.647, 7.701], [4.4, 8.448, 9.922], [5.797, 2.002, 6.13], [3.827, 7.026, 17.667], [2.737, 7.598, 7.931], [9.898, 2.016, 5.622], [8.168, 3.007, 20.923], [9.642, 10.006, 22.308], [1.79, 0.921, 14.675], [9.644, 3.006, 22.308], [1.804, 8.256, 21.204], [6.979, 10.19, 16.847], [0.438, 4.754, 22.675], [2.918, 6.506, 20.92], [7.514, 2.999, 17.184], [5.639, 6.508, 20.726], [8.497, 1.258, 22.736], [3.245, 4.756, 22.734], [8.166, 6.51, 20.924], [6.612, 1.94, 14.956], [6.039, 3.084, 18.567], [10.491, 4.597, 16.016], [0.437, 8.257, 22.678], [6.934, 4.843, 19.142], [5.638, 10.007, 20.727], [5.956, 9.98, 18.517], [5.022, 4.324, 14.367], [5.548, 6.264, 18.493], [0.391, 3.006, 20.72], [5.686, 1.256, 22.683], [2.92, 3.007, 20.919], [8.497, 8.259, 22.736], [4.392, 3.005, 22.31], [3.764, 8.836, 12.541], [7.055, 1.258, 21.212], [3.244, 1.257, 22.733], [9.478, 2.866, 15.087], [9.75, 4.712, 18.068], [7.056, 4.757, 21.21], [0.971, 9.527, 16.894], [2.887, 3.323, 18.062], [0.002, 9.728, 18.582], [0.388, 10.005, 20.721], [4.429, 4.493, 18.729], [0.389, 6.507, 20.721], [8.498, 4.759, 22.735], [0.297, 6.368, 18.592], [7.053, 8.258, 21.213], [1.807, 4.755, 21.204], [3.125, 4.027, 16.247], [0.004, 1.37, 14.1], [2.569, 9.656, 13.889], [1.652, 4.736, 19.108], [4.388, 10.006, 22.311], [3.398, 8.792, 15.445], [5.948, 5.801, 16.583], [9.49, 0.994, 18.127], [2.832, 8.714, 17.388], [1.806, 1.257, 21.204], [9.642, 6.507, 22.307], [1.575, 8.257, 19.079], [5.686, 4.756, 22.68], [0.951, 6.404, 16.686], [4.389, 6.505, 22.31], [5.641, 3.006, 20.726], [7.971, 1.244, 16.203], [0.946, 3.025, 17.057], [1.123, 4.545, 14.375], [3.244, 8.256, 22.732], [6.512, 8.128, 19.008], [0.437, 1.257, 22.675], [9.57, 8.037, 18.24], [4.068, 9.975, 18.102], [9.333, 0.134, 15.085], [10.394, 2.72, 18.668], [2.916, 10.007, 20.92], [8.166, 10.008, 20.923], [5.685, 8.256, 22.685], [6.75, 1.248, 19.162], [9.081, 5.815, 15.312], [8.764, 8.724, 12.112], [3.812, 5.936, 15.402], [9.946, 8.167, 15.423], [7.193, 4.387, 15.154], [4.535, 2.184, 17.525], [4.308, 2.271, 14.953], [0.972, 8.558, 13.945], [1.62, 1.608, 19.066]]}, "structure_after_r2SCAN": {"cell_angstrom": [10.5, 10.5, 28.0], "elements": "O O O Si O Si Si Si Si O O O Si O O Si O O Si O Si O O Si O Si O Si O Si O O O O O Si O O Si O Si O O O O O O Si O O O O O O O Si O Si Si Si Si O Si O O O O O Si O O O O Hf O Hf Hf O O O O O O O O O Hf Hf O O O Hf O Hf O O O O Hf O Hf O O O Hf O Hf Hf O O O O Hf Hf Hf O Hf Hf O Hf O O O Hf Hf Hf O O O Hf O Hf O O O O O O O O Hf O O O O O O Nd Nd Nd O Nd O O", "tags": "1010011110010111110000110000100011111101010100100001000111101011010101002212212212222111212111222221221121112122122111121111221212211121211112221111111111", "positions_angstrom": [[3.078, 5.319, 9.849], [8.64, 5.703, 7.544], [2.219, 9.8, 9.152], [5.654, 4.928, 6.734], [6.681, 10.021, 8.843], [6.021, 0.979, 9.132], [0.842, 4.539, 12.779], [2.92, 6.227, 11.16], [1.689, 4.856, 9.179], [6.353, 4.644, 8.18], [8.553, 8.902, 7.426], [0.976, 2.891, 12.417], [1.719, 0.686, 8.525], [7.783, 0.741, 12.001], [7.71, 6.191, 11.828], [9.037, 10.262, 11.562], [4.73, 0.785, 10.126], [10.287, 0.442, 12.296], [2.967, 1.622, 5.956], [2.766, 3.223, 5.645], [8.082, 9.222, 8.923], [2.188, 3.916, 8.014], [7.851, 7.827, 9.747], [1.562, 2.638, 10.88], [8.873, 7.211, 5.397], [7.969, 4.474, 8.391], [9.904, 9.843, 5.385], [2.728, 4.519, 6.598], [9.928, 5.034, 12.188], [0.227, 0.651, 5.926], [0.451, 7.987, 6.766], [4.494, 1.259, 5.462], [7.833, 3.47, 12.118], [9.074, 10.104, 9.914], [8.498, 4.578, 9.893], [2.88, 8.366, 9.358], [1.199, 1.467, 9.85], [6.261, 8.381, 11.808], [8.563, 2.838, 6.003], [3.168, 2.7, 10.977], [8.208, 5.837, 5.973], [7.001, 2.032, 9.927], [2.876, 1.287, 7.55], [5.56, 2.271, 12.091], [8.455, 3.114, 7.617], [5.592, 3.574, 5.869], [2.059, 5.449, 12.241], [9.53, 8.482, 6.212], [0.432, 0.506, 7.541], [6.58, 5.996, 5.926], [1.726, 0.815, 5.264], [2.141, 7.555, 10.585], [4.114, 5.325, 6.86], [0.811, 6.047, 8.552], [7.326, 1.817, 5.588], [7.67, 7.743, 11.363], [3.566, 0.869, 12.777], [4.22, 1.554, 11.491], [4.714, 8.137, 11.49], [1.43, 6.865, 7.3], [7.075, 2.125, 11.56], [1.761, 5.754, 6.149], [8.505, 4.819, 11.482], [0.868, 3.954, 10.206], [8.563, 4.352, 5.317], [4.39, 6.538, 11.738], [5.712, 1.647, 7.701], [4.412, 8.442, 9.9], [5.797, 2.002, 6.13], [3.691, 6.649, 17.499], [2.737, 7.598, 7.931], [9.898, 2.016, 5.622], [7.874, 2.657, 20.79], [9.348, 9.656, 22.175], [1.78, 0.796, 14.664], [9.349, 2.656, 22.175], [1.51, 7.906, 21.072], [6.662, 9.872, 16.686], [0.143, 4.404, 22.542], [2.623, 6.156, 20.787], [7.273, 2.734, 17.074], [5.344, 6.158, 20.593], [8.202, 0.907, 22.603], [2.951, 4.406, 22.601], [7.872, 6.159, 20.791], [6.52, 1.723, 14.841], [5.787, 2.759, 18.435], [10.404, 4.511, 15.89], [0.143, 7.907, 22.545], [6.71, 4.498, 19.014], [5.343, 9.656, 20.594], [5.683, 9.634, 18.392], [5.106, 4.197, 14.216], [5.419, 5.979, 18.36], [0.097, 2.655, 20.587], [5.392, 0.906, 22.55], [2.626, 2.656, 20.786], [8.203, 7.908, 22.604], [4.097, 2.655, 22.177], [3.743, 8.854, 12.5], [6.761, 0.908, 21.079], [2.95, 0.907, 22.6], [9.462, 2.862, 14.894], [9.543, 4.539, 17.879], [6.762, 4.407, 21.077], [0.853, 9.331, 16.753], [2.736, 3.221, 17.726], [-0.077, 9.786, 18.427], [0.094, 9.655, 20.588], [4.246, 4.226, 18.559], [0.095, 6.157, 20.588], [8.204, 4.409, 22.602], [-0.086, 6.323, 18.485], [6.759, 7.908, 21.08], [1.512, 4.405, 21.072], [3.011, 3.955, 15.985], [-0.053, 1.241, 14.158], [2.464, 9.509, 13.879], [1.363, 4.264, 18.97], [4.094, 9.656, 22.178], [3.194, 8.321, 15.302], [5.94, 5.648, 16.458], [9.215, 0.865, 17.88], [2.574, 8.268, 17.254], [1.511, 0.907, 21.071], [9.348, 6.157, 22.174], [1.341, 7.909, 18.947], [5.392, 4.406, 22.547], [0.782, 6.353, 16.65], [4.095, 6.155, 22.177], [5.347, 2.656, 20.593], [7.728, 0.912, 16.177], [0.792, 2.804, 16.886], [1.084, 4.695, 14.321], [2.95, 7.906, 22.599], [6.313, 7.81, 18.892], [0.143, 0.907, 22.542], [9.366, 7.976, 18.046], [3.807, 9.549, 17.961], [9.212, -0.007, 15.078], [10.212, 2.602, 18.503], [2.622, 9.657, 20.787], [7.871, 9.657, 20.79], [5.391, 7.906, 22.552], [6.46, 0.908, 19.003], [8.975, 5.718, 15.217], [8.753, 8.722, 12.094], [3.949, 5.849, 15.228], [9.846, 8.015, 15.381], [7.175, 4.125, 15.139], [4.289, 1.94, 17.278], [4.261, 2.185, 14.733], [0.814, 8.583, 13.802], [1.119, 1.007, 18.953]]}, "notes_on_the_results": {"known_limit": "Where our DFT code holds a lanthanide's 4f shell in the core, it uses pslibrary's PAW files with an added f projector. That projector was set by agreement with VASP, so a repeat in VASP isn't wholly independent. "}, "run_times": ["melt and quench of 2 cells with the learned potential PET-MAD, 64 runs (154 atoms): 2,499 to 5,071 s each on 4 vCPUs (AMD EPYC, Intel Xeon).", "r²SCAN relaxation in our DFT code, 127 runs (154 atoms): 107 to 627 s each on 16 vCPUs (AMD EPYC, Intel Xeon).", "HSE06 single point in our DFT code, 4 runs (154 atoms): 523 to 857 s each on 16 vCPUs (AMD EPYC, Intel Xeon)."]}